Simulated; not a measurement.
{"formula": "Mn2GeSe4", "space_group": "Pnma", "property": "effective masses", "method": {"name": "r²SCAN without spin–orbit coupling or phonons, as the bare bands' conductivity masses, averaged over each edge's carriers at 300 K", "program": "The DFT code and BoltzTraP2 26.3.1", "known_error": "We have no test on magnets, whose masses depend strongly on the functional."}, "notes": ["A carrier's mass is the harmonic mean over directions.", "The distance to the next band is the least at one k-point, among the states within 0.1 eV of the edge.", "The moments are held in their order, which a real crystal may have lost at 300 K. Another order, even of nearly the same energy, can halve or double a heavy mass.", "Values are capped at 50 mₑ. A heavier mass is only rough, and the interpolation's noise can make it far too light.", "Coordinates of k are in the reciprocal axes of the conventional cell.", "The remaining notes are on the crystal's structure and ground state.", "A non-collinear magnetic order, of which none was calculated, may be lower.", "r²SCAN can choose the wrong magnetic order, or give one to a crystal that really has none."], "caution": "Some of these results are doubtful; see the notes after them.", "structure": {"cell": {"a": 13.373, "b": 7.771, "c": 6.324}, "sites": [["Mn", "4a", 0, 0, 0], ["Mn", "4c", 0.2309, 0.25, 0.4962], ["Ge", "4c", 0.4119, 0.25, 0.9121], ["Se", "4c", 0.0732, 0.25, 0.7472], ["Se", "4c", 0.4074, 0.25, 0.2823], ["Se", "8d", 0.1686, 0.5128, 0.2458]], "relaxed_in": "r²SCAN", "starting_structure": "a measured one from the Crystallography Open Database"}, "values": {"electron_mass_mₑ": 0.79, "electron_masses_by_direction_mₑ": {"along b": 0.6, "along c": 0.81, "along a": 1.1}, "electron_density_of_states_mass_mₑ": 1.1, "effective_density_of_conduction_states_at_300_K_per_cm3": 3.1e+19, "conduction_bottom_at": "near k = (0.09, 0, 0.37)", "distance_to_the_next_conduction_band_of_its_spin_eV": 0.18, "hole_mass_mₑ": 0.81, "hole_masses_by_direction_mₑ": {"along b": 0.33, "along c": 1.5, "along a": "over 50"}, "hole_density_of_states_mass_mₑ": 1.6, "effective_density_of_valence_states_at_300_K_per_cm3": 5.3e+19, "valence_top_at": "Γ", "distance_to_the_next_valence_band_of_its_spin_eV": 0.23}, "ground_state": {"method": "r²SCAN", "program": "dft", "energy_above_hull_meV_per_atom": 6, "magnetic_order": "antiferromagnetic"}, "notes_on_the_results": {"notes": ["Holes, whose edge lies at Γ: 0.33 mₑ along b, 1.47 along c and 820 along a, with a harmonic mean of 0.81. Their density-of-states mass, with all bands and valleys, is 1.64 mₑ. At the edge's own wavevector, the next band of its spin lies 0.41 eV lower. Among the states within 0.1 eV of the edge, that vertical distance falls to about 0.23 eV.", "The gap of these bands, 0.60 eV, is well under HSE06's, 1.39, so their edges may be other states than the real ones, or have other shapes.", "The real crystal may be a metal, without these band edges.", "The remaining notes are on the crystal's structure and ground state.", "Without a U, the gap in r²SCAN of a compound with moments on an open d shell can be several times too narrow."]}, "run_times": {"this_property": ["r²SCAN single point with band energies, 7 runs (28 atoms, 72 k-points, spin-polarised): from 35 s (bands at 1 k-point) to 4.2 min (bands at 198 k-points) on 16 vCPUs (AMD EPYC), summing to 21 min.", "BoltzTraP2, band interpolation and Boltzmann transport (28 atoms, 10 bands, 691 irreducible k-points): 12 s on 4 vCPUs (AMD EPYC).", "Together these used 5.5 vCPU-hours."]}}